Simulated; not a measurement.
{"formula": "Ba6AgIn5", "space_group": "Cmmm", "property": "relaxed structure and formation energy", "method": {"name": "r²SCAN", "program": "dft", "known_error": "On alloys and other crystals with few anions or none in our tests, it missed measured formation enthalpies by 0.05 eV per atom and volumes by 1.5% on average. Its competing phases and elements may have used any of our builds. Put on one zero, their energies agreed within 0.13 meV per atom in nine of ten, but about one magnetic run in fifty ended in another state."}, "notes": ["A learned potential took the relaxation's first steps, and DFT finished it. No distortion of lower symmetry was looked for, except any that an order of spins or orbitals brings, so the crystal may be unstable against one.", "The hull is built from a list of measured and predicted phases of these elements, in the same method. Most of those were relaxed by a learned potential and then loosely by DFT, which in a few left the potential's cell as it was.", "In our tests the cohesive energies of 22 transition metals missed by 0.4 eV per atom on average, and a compound carries its elements' errors in proportion.", "The states at the Fermi level are averaged over about 0.1 eV.", "A label such as Ba1 counts that element's sites, in the structure's order.", "The formation energy is relative to bcc Ba, fcc Ag and tetragonal In.", "Our list of phases has no other structure of this formula, so none was compared."], "values": {"formation_energy_eV_per_atom": -0.474, "energy_above_hull_meV_per_atom": 54, "cohesive_energy_eV_per_atom": 2.73, "band_gap_eV": 0.0, "states_at_fermi_level_per_eV_per_atom": 0.68, "unenhanced_sommerfeld_coefficient_mJ_per_K2_per_mol_of_atoms": 1.59, "density_g_per_cm3": 5.48, "volume_Å3_per_atom": 38.01, "magnetic_order": "none", "dimensions_of_bonding": 3, "is_polar": false, "nearest_neighbours_Å": {"Ba–In": 3.57, "Ba–Ag": 3.6}, "neighbours": {"Ba1": "2 Ag at 3.63 Å, 6 In (2 at 3.69, 2 at 3.75 and 2 at 3.85 Å) and 5 Ba (4 at 4.14 and 1 at 4.18 Å)", "Ba2": "7 In at 3.57 to 3.72 Å, 1 Ag at 3.60 Å and 6 Ba at 4.14 to 4.36 Å", "Ag": "8 Ba (4 at 3.60 and 4 at 3.63 Å) [cube]", "In1": "8 Ba (4 at 3.60 and 4 at 3.69 Å) [cube]", "In2": "8 Ba (2 at 3.57, 4 at 3.67 and 2 at 3.85 Å)", "In3": "8 Ba (4 at 3.66, 2 at 3.72 and 2 at 3.75 Å)"}, "shortest_distances_of_other_pairs_Å": {"In–In": 3.89}, "lowest_mixture_of_other_formulas": [{"formula": "BaIn", "space_group": "Cmcm", "share_of_atoms": 0.833, "formation_energy_eV_per_atom": -0.579, "structure_is_from": "the Materials Project"}, {"formula": "BaAg", "space_group": "Pnma", "share_of_atoms": 0.167, "formation_energy_eV_per_atom": -0.267, "structure_is_from": "the Materials Project"}], "energy_above_that_mixture_meV_per_atom": 54}, "structure": {"cell": {"a": 5.926, "b": 17.963, "c": 8.57}, "sites": [["Ba", "4k", 0, 0, 0.2439], ["Ba", "8n", 0, 0.3388, 0.25], ["Ag", "2b", 0.5, 0, 0], ["In", "2c", 0.5, 0, 0.5], ["In", "4i", 0, 0.1798, 0], ["In", "4j", 0, 0.1692, 0.5]], "relaxed_in": "r²SCAN", "before_relaxation": {"source": "a calculated one from the Alexandria database", "space_group": "Cmmm", "cell": {"a": 5.941, "b": 17.957, "c": 8.65}, "sites": [["Ba", "4k", 0, 0, 0.2429], ["Ba", "8n", 0, 0.3385, 0.2489], ["Ag", "2b", 0.5, 0, 0], ["In", "2c", 0.5, 0, 0.5], ["In", "4i", 0, 0.1789, 0], ["In", "4j", 0, 0.1685, 0.5]]}}, "notes_on_the_results": {"notes": ["The relaxed crystal is itself among the listed phases, one from Alexandria.", "No moments survive from a start with parallel spins."]}, "run_times": {"relaxation_and_ground_state": ["The learned potential PET-MAD, first guess at the structure, which DFT may not use (12 atoms): 15 s on 4 vCPUs (AMD EPYC).", "r²SCAN single point, 3 runs (12 atoms): from 14 s (72 k-points, light settings) to 36 s (24 k-points, spin-polarised) on 4 vCPUs (AMD EPYC), summing to 80 s.", "r²SCAN relaxation, 2 runs (12 atoms): 19 s (120 k-points, 5 steps) and 20 s (192 k-points, 4 steps) on 16 vCPUs (AMD EPYC).", "r²SCAN single point with band energies (12 atoms, 120 k-points, bands at 115 k-points): 14 s on 16 vCPUs (AMD EPYC).", "Together these used 20 vCPU-minutes."]}}